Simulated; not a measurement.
{"formula": "Mg8Sn2Bi", "space_group": "C2/m", "property": "Bader charges", "method": {"name": "r²SCAN, with Bader's analysis of the density", "program": "our DFT code", "known_error": "In our tests on over 100 crystals, our DFT code's and VASP's mean charges of an element differed by 0.01 e in the median, and by about 0.3 e at most, in perchlorates, where our DFT code's match a calculation with all the electrons."}, "notes": ["Sites are numbered by element in the order of the structure's list, and are given only where an element's atoms differ by 0.05 e or more.", "A Bader charge is not an oxidation state: in a salt it's usually smaller, and in an alloy it also counts how the atoms share the space.", "Our own script averages the atoms' charges, and gives any maximum of the density on a bond between two like atoms of a non-metal or metalloid to those atoms.", "Electrons between the atoms, as in an electride, count as an atom's unless the density has a maximum there.", "The values leave out spin–orbit coupling."], "values": {"mean_charges_e": {"Mg": 1.09, "Sn": -3.14, "Bi": -2.43}, "charges_of_unlike_sites_e": {"Mg1": 0.84, "Mg2": 1.42, "Mg3": 1.18, "Mg4": 0.92}, "mean_basin_volumes_Å3": {"Mg": 12.0, "Sn": 55.1, "Bi": 54.6}}, "structure": {"cell": {"a": 16.564, "b": 4.518, "c": 7.32, "beta": 107.64}, "sites": [["Mg", "4i", 0.093, 0, 0.4744], ["Mg", "4i", 0.1763, 0, 0.9245], ["Mg", "4i", 0.3387, 0, 0.7579], ["Mg", "4i", 0.4662, 0, 0.2705], ["Sn", "4i", 0.2939, 0, 0.3158], ["Bi", "2a", 0, 0, 0]], "relaxed_in": "r²SCAN", "starting_structure": "a calculated one from the Alexandria database"}, "ground_state": {"method": "r²SCAN", "program": "our DFT code", "energy_above_hull_meV_per_atom": 118, "magnetic_order": "none"}, "run_times": {"this_property": ["Our DFT code, r²SCAN single point with Bader charges (11 atoms, 384 k-points): 19 s on 16 vCPUs (AMD EPYC)."]}}